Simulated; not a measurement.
{"formula": "In5Te", "space_group": "Cm", "property": "electric field gradients and quadrupole couplings", "method": {"name": "r²SCAN", "program": "dft", "known_error": "In our tests on 74 crystals, 83 quadrupole couplings of various elements lay typically 10% from the measured ones, and within 25% four times in five, though small ones can be far off."}, "notes": ["The gradients are for atoms at rest. Vzz is the tensor's principal value of largest size. A coupling is the size of eQVzz/h, for the isotope's tabulated quadrupole moment Q (Stone, IAEA, INDC(NDS)-0833, 2021). A site's number counts its element's sites in the structure's order.", "Spin–orbit coupling is left out, which can move the gradients at and beside In and Te. In our tests it moved some heavy elements' by next to nothing, and Bi's in Bi₂Se₃ by over half."], "caution": "Some of these results are doubtful; see the notes after them.", "values": {"sites": {"In1": {"Vzz_1e21_V_per_m2": -6.07, "asymmetry": 0.82, "Vzz_axis": "towards a neighbouring In", "isotope": "115In", "quadrupole_coupling_size_MHz": 113, "highest_NQR_line_MHz": 17.8}, "In2": {"Vzz_1e21_V_per_m2": -10.1, "asymmetry": 0.03, "Vzz_axis": "at 41° to its shortest bond (to In)", "isotope": "115In", "quadrupole_coupling_size_MHz": 188, "highest_NQR_line_MHz": 31.3}, "In3": {"Vzz_1e21_V_per_m2": 3.86, "asymmetry": 0.43, "Vzz_axis": "along b", "isotope": "115In", "quadrupole_coupling_size_MHz": 72.0, "highest_NQR_line_MHz": 11.8}, "In4": {"Vzz_1e21_V_per_m2": -7.88, "asymmetry": 0.88, "Vzz_axis": "at 81° to its shortest bond (to Te)", "isotope": "115In", "quadrupole_coupling_size_MHz": 147, "highest_NQR_line_MHz": 22.9}, "In5": {"Vzz_1e21_V_per_m2": -9.83, "asymmetry": 0.44, "Vzz_axis": "at 43° to its shortest bond (to In)", "isotope": "115In", "quadrupole_coupling_size_MHz": 184, "highest_NQR_line_MHz": 30.1}, "Te": {"Vzz_1e21_V_per_m2": 7.93, "asymmetry": 0.89}}}, "structure": {"cell": {"a": 12.706, "b": 4.119, "c": 8.027, "beta": 123.53}, "sites": [["In", "2a", 0, 0, 0], ["In", "2a", 0.1116, 0, 0.7531], ["In", "2a", 0.3175, 0, 0.6595], ["In", "2a", 0.4592, 0, 0.4132], ["In", "2a", 0.7849, 0, 1.0691], ["Te", "2a", 0.6641, 0, 0.3203]], "relaxed_in": "r²SCAN", "starting_structure": "a calculated one from the Alexandria database"}, "ground_state": {"method": "r²SCAN", "program": "dft", "energy_above_hull_meV_per_atom": 71, "magnetic_order": "none"}, "notes_on_the_results": {"notes": ["By Löwdin's projections, In2's p orbital along the axis of Vzz holds 0.73 electrons, and the two across it 0.59 each on average; In4's p orbital along the axis of Vzz holds 0.62 electrons, and the two across it 0.51 each on average; In5's p orbital along the axis of Vzz holds 0.68 electrons, and the two across it 0.54 each on average. These counts move charge from anions to cations, so they compare only between sites with like neighbours, and to about 0.03 electron. In our tests an imbalance of under 0.2 electron followed the gradient poorly.", "At Te, a coarser mesh of k-points may change the gradient by up to a quarter, or by 0.04 × 10²¹ V/m² where it is small.", "Where the asymmetry is near 1, Vzz's sign and axis say little.", "The remaining notes are on the crystal's structure and ground state.", "The crystal's relaxation moved far from the starting structure."]}, "run_times": {"this_property": ["r²SCAN single point with electric field gradients, 2 runs (6 atoms): 17 s (1,152 k-points) and 33 s (2,304 k-points) on 16 vCPUs (AMD EPYC).", "r²SCAN single point (6 atoms, 540 k-points): 52 s on 4 vCPUs (AMD EPYC).", "Together these used 17 vCPU-minutes."]}}